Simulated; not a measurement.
{"formula": "NbN", "space_group": "Fm-3m", "property": "dilute substitutional solute", "of": {"solute": "In"}, "method": {"name": "r²SCAN supercell, relaxed in a fixed cell and corrected for its strain", "program": "dft", "known_error": "In pure non-magnetic metals, plain r²SCAN missed 22 measured heats of solution by 0.13 eV on average and up to 0.5, 32 changes of volume by 0.6 Å³ and up to 3.8, with transition metals' the worst, and 18 bindings with a vacancy by 0.07 eV and up to 0.2, and all three heats at saturation were 0.3 to 0.7 eV too high; no compound was checked."}, "notes": ["One atom of In took the place of one of Nb or N in a supercell of 54 atoms that repeats every 9.4 Å, and the atoms were relaxed in the fixed cell. Each of two unlike sites was calculated.", "No site between the atoms was calculated. Each relaxation kept its starting symmetry, so a lower form with less would have been missed. Zero-point motion and the entropy of vibrations are left out.", "The remaining notes are on the crystal's structure and ground state.", "A real form can lie above another if it is made at high pressure or temperature. DFT can also misrank two forms, as r²SCAN puts rutile above anatase, and hcp Co above bcc."], "caution": "Some of these results are doubtful; see the notes after them.", "structure": {"cell": {"a": 4.411}, "sites": [["Nb", "4a", 0, 0, 0], ["N", "4b", 0.5, 0.5, 0.5]], "relaxed_in": "r²SCAN", "starting_structure": "a measured one from the Crystallography Open Database"}, "values": {"replaces": "Nb", "heat_of_solution_from_its_element_eV": 2.09, "chemical_potential_of_the_replaced_atom_for_that_heat_from_its_element_eV": -0.69, "heat_of_solution_at_saturation_eV": 2.09, "change_of_volume_Å3_per_solute_atom": 8.5, "strongest_binding_with_a_neighbouring_vacancy_that_is_not_rare_at_that_chemical_potential_eV": null}, "ground_state": {"method": "r²SCAN", "program": "dft", "energy_above_hull_meV_per_atom": 231, "magnetic_order": "none"}, "notes_on_the_results": {"notes": ["With a vacancy of N at 2.21 Å, a check fails. The crystal itself has a lower form, into which the defect lets it relax. With the atom put back, the supercell of 54 atoms relaxes to 21 meV per atom under the crystal, or 1.16 eV in all. There N has moved furthest, by 0.24 Å, and to within 0.1 Å the space group is I4mm. So any figure below for the binding energy is only as calculated, and doesn't count as a value.", "Its heat of solution on Nb is 2.09 eV, counted from tetragonal In (space group I4/mmm). That is for the growth of the host that favours the solute most, with a chemical potential, counted from the element at 0 K, of −0.69 eV for Nb, in equilibrium with solid Nb₅N₆ from the Materials Project. It would be 7.48 eV on N, in the growth that favours each. None of the compounds of In that were calculated would form first in that growth, so the heat at saturation is the same. The higher that is, the less dissolves. The host lies 128 meV per atom above its competing phases, which set the chemical potentials. Its own atoms' are on average that much higher, and one element's may be several times that, which would shift the heats.", "Relaxing moves the nearest atoms: 6 N by 0.09 Å outwards on average. By the cell's stress and the host's bulk modulus, each atom of In would swell the crystal by 8.5 Å³, or 80% of a mean atom's volume. For the fixed cell's strain, 0.08 eV has been taken off its energy there. For so large a misfit, larger cells changed the heats by up to 0.2 eV in our tests. No moment was put on the solute.", "Its binding energy with a vacancy of N at 2.21 Å is −1.49 eV, so they repel. There the In, which is on Nb, moves 0.47 Å towards the empty site, which is 21% of the way. With other neighbours it is −1.25 eV for Nb at 3.12 Å. Each is counted from the solute and the vacancy in cells of their own, with every cell corrected for its strain. A lone vacancy takes −1.14 eV on N and −0.74 eV on Nb, in the growth for which the heat of solution is given. A kind that takes over 0.3 eV more than the cheapest is rare, and its binding doesn't count.", "With a vacancy of Nb at 3.12 Å, a check fails. The crystal itself has a lower form, into which the defect lets it relax. With the atom put back, the supercell of 54 atoms relaxes to 26 meV per atom under the crystal, or 1.38 eV in all. There Nb has moved furthest, by 0.24 Å, and to within 0.1 Å the space group is Imm2. That bears on no value, but does on any figure above for that site or pair.", "The remaining notes are on the crystal's structure and ground state.", "The crystal lies 231 meV per atom above another structure of this formula, one built by analogy with a form of TaN, in space group P-62m.", "Another structure of this formula, one from the Materials Project in space group P-6m2, lies 225 meV per atom below the crystal."]}, "run_times": {"this_property": ["Choice of a supercell: 3 s on 16 vCPUs (AMD EPYC).", "r²SCAN single point, 5 runs: from 5 s (2 atoms, 18×18×18 k-mesh) to 57 s (53 atoms, 6×6×6 k-mesh) on 4 vCPUs, summing to 1.8 min.", "r²SCAN single point, 12 runs: from 15 s (54 atoms, 3×3×3 k-mesh, spin-polarised) to 81 s (53 atoms, 6×6×6 k-mesh) on 16 vCPUs (AMD EPYC), summing to 7.2 min.", "r²SCAN relaxation in a fixed cell, 10 runs (3×3×3 k-mesh): from 10 s (54 atoms, 4 steps) to 67 s (53 atoms, 13 steps) on 16 vCPUs, summing to 5.0 min.", "r²SCAN relaxation in a fixed cell (53 atoms, 3×3×3 k-mesh, 8 steps): 3 s on one H100 GPU.", "r²SCAN relaxation in a fixed cell (54 atoms, 3×3×3 k-mesh, 4 steps): 23 s on 4 vCPUs (AMD EPYC 9R45).", "Together these used 3.4 vCPU-hours and 3 s of an H100.", "Its runs, timed or not, include those on the perfect crystal, but not any shared ones behind its elements' energies and its competing phases."]}}